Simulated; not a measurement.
{"formula": "Nb3Rh", "space_group": "Pm-3n", "property": "pair of antisites", "of": {"defect": "Nb and Rh on each other's sites", "charge": 0}, "method": {"name": "r²SCAN supercell, relaxed in a fixed cell", "program": "dft", "known_error": "It wasn't checked against measurement; in seven tests a larger cell changed it by up to 0.34 eV, and may change it by more where the two atoms aren't neighbours or leave their sites."}, "notes": ["Two nearby atoms of unlike elements, from among Nb and Rh, were exchanged in a supercell of 64 atoms that repeats every 10.3 Å, and all atoms were relaxed in the fixed cell."], "structure": {"cell": {"a": 5.149}, "sites": [["Nb", "6c", 0.25, 0, 0.5], ["Rh", "2a", 0, 0, 0]], "relaxed_in": "r²SCAN", "starting_structure": "a measured one from the Crystallography Open Database"}, "values": {"energy_to_exchange_two_nearby_atoms_eV": 1.03}, "ground_state": {"method": "r²SCAN", "program": "dft", "energy_above_hull_meV_per_atom": 0, "magnetic_order": "none"}, "notes_on_the_results": {"notes": ["The pair is Nb–Rh (2.88 Å), whose exchange takes 1.03 eV.", "The mean distance to the atoms that were nearest to each site goes from 2.78 to 2.77 Å with Rh on Nb's site and from 2.88 to 2.90 Å with Nb on Rh's site.", "A learned potential (PET-OMat) gave DFT its first guess, and found no other low minimum by pushing the atoms around this pair, leaving aside any in which it goes back."]}, "run_times": {"this_property": ["The learned potential PET-OMat, relaxations of a supercell with an antisite pair (64 atoms, 1 defect position): 18 s on 16 vCPUs (Intel Xeon).", "r²SCAN relaxation in a fixed cell, 2 runs (64 atoms, 3×3×3 k-mesh): 7.9 min (5 steps) and 22 min (3 steps) on 16 vCPUs.", "r²SCAN single point, 3 runs (64 atoms): from 6.5 min to 13 min (both of those: 3×3×3 k-mesh, spin-polarised) on 16 vCPUs, summing to 27 min.", "r²SCAN single point, 2 runs (8 atoms): 6 s (6×6×6 k-mesh) and 11 s (1,024 k-points) on 4 vCPUs.", "Together these used 15 vCPU-hours.", "Its runs, timed or not, include those on the perfect crystal."]}}